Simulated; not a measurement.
{"formula": "RhTiF6", "space_group": "P-1", "property": "a calculation that gave no result", "of": {"calculation": "magnetocrystalline anisotropy", "settings": {"functional": "r2SCAN", "self-consistent": false}}, "method": {"name": "magnetocrystalline anisotropy, for the crystal as relaxed in r²SCAN+U (U = 1.4 eV on Ti)", "program": "dft"}, "notes": ["The remaining notes are on the crystal's structure and ground state.", "r²SCAN+U can choose the wrong magnetic order, or give one to a crystal that really has none."], "caution": "The crystal's structure or ground state is in some doubt; see the notes after the results.", "structure": {"cell": {"a": 5.018, "b": 5.139, "c": 5.425, "alpha": 63.25, "beta": 89.66, "gamma": 61.3}, "sites": [["Rh", "1a", 0, 0, 0], ["Ti", "1f", 0.5, 0, 0.5], ["F", "2i", 0.1335, 0.134, 0.254], ["F", "2i", 0.2525, 0.1405, 0.7342], ["F", "2i", 0.4251, 0.437, 0.28]], "relaxed_in": "r²SCAN+U (U = 1.4 eV on Ti)", "starting_structure": "a calculated one from the Alexandria database"}, "ground_state": {"method": "r²SCAN+U", "program": "dft", "energy_above_hull_meV_per_atom": 65, "magnetic_order": "antiferromagnetic"}, "notes_on_the_results": {"notes": ["The anisotropy is not settled, since second variation couldn't be solved, and self-consistent runs alone aren't made for an order of so low a symmetry. The finest k-mesh has 80 points, with a smearing of 0.05 eV.", "The remaining notes are on the crystal's structure and ground state.", "The crystal has moments on Rh, which has no U, and in our tests on such compounds the gap in r²SCAN+U was typically a third of HSE06's.", "The ground state leaves out spin–orbit coupling, which is strong on Rh, and can change or remove the moments, and with them the order and any gap."]}, "run_times": {"this_calculation": ["r²SCAN single point with force-theorem magnetic anisotropy, stopped by an error (16 atoms, 60 k-points, spin-polarised): 16 s on 16 vCPUs (AMD EPYC).", "r²SCAN single point, 2 runs (16 atoms, spin-polarised): 12 s (60 k-points) and 29 s (80 k-points) on 16 vCPUs.", "pymatgen, Ewald sums of magnetic dipoles: 1 s on 4 vCPUs (AMD EPYC).", "Together these used 15 vCPU-minutes."]}}